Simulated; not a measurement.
{"formula": "Rb2TeSe2", "space_group": "Cmc2_1", "property": "piezoelectric response", "method": {"name": "r²SCAN+rVV10, from the Berry phases and stresses of strained cells, the Born charges and the vibrations at Γ, at 0 K, with the response to a field in r²SCAN", "program": "dft", "known_error": "In our tests of r²SCAN on three crystals like wurtzite, d₃₃ was 2 to 20% from the measured one, and a soft crystal's coefficients, or those whose electrons' and atoms' parts largely cancel, can be much further off."}, "notes": ["The coefficients are the independent ones of one domain, in Voigt's notation, with x along a and y in the plane of a and b. e is for a held strain, and d for a free crystal. Both change sign in the inverted crystal.", "The values leave out spin–orbit coupling.", "The remaining notes are on the crystal's structure and ground state.", "Without spin–orbit coupling, a narrow gap in r²SCAN+rVV10 of a compound of Sb, Te, Hg or Tl can be too wide as well as too narrow."], "values": {"largest_longitudinal_e_C_per_m2": 0.71, "largest_longitudinal_d_pC_per_N": 20.4, "largest_shear_d_pC_per_N": 33.0, "size_of_hydrostatic_d_pC_per_N": 21.8, "largest_longitudinal_g_mV_m_per_N": 170, "largest_thickness_coupling_k2_percent": 11.6, "largest_shear_thickness_coupling_k2_percent": 11.5, "largest_clamped_film_e31f_C_per_m2": 0.34, "largest_harvesting_figure_GPa": 1.1, "e_C_per_m2": {"e15": 0.47, "e24": -0.02, "e31": 0.49, "e32": 0.15, "e33": 0.55}, "d_pC_per_N": {"d15": 33.0, "d24": -2.1, "d31": 10.2, "d32": -2.9, "d33": 14.4}, "elastic_constants_GPa": {"C11": 37.8, "C12": 10.9, "C13": 9.5, "C22": 34.2, "C23": 9.6, "C33": 33.5, "C44": 10.6, "C55": 14.3, "C66": 8.7}}, "structure": {"cell": {"a": 7.917, "b": 10.927, "c": 7.972}, "sites": [["Rb", "4a", 0, 0.0767, 0], ["Rb", "4a", 0, 0.3996, 0.2], ["Te", "4a", 0, 0.279, 0.6419], ["Se", "8b", 0.2544, 0.1609, 0.3386]], "relaxed_in": "r²SCAN+rVV10", "starting_structure": "a calculated one from the Materials Cloud three-dimensional crystals database, as copied in the data set Massive Atomic Diversity"}, "ground_state": {"method": "r²SCAN+rVV10", "program": "dft", "energy_above_hull_meV_per_atom": 0, "magnetic_order": "none"}, "notes_on_the_results": {"notes": ["The longitudinal e is largest in size along (x, y, z) = (0.68, 0.00, 0.73), at +0.71 C/m². Of that, −0.10 comes from the electrons with the atoms held, and +0.81 from the atoms' shifts, to which the vibration at 184 cm⁻¹ (60% Se and 40% Te, by kinetic energy) gives +0.44.", "A plate's most nearly longitudinal thickness vibration has a coupling k² of up to 11.6%, with the plate's normal along (x, y, z) = (0.59, 0.00, 0.81). Along it, the static permittivity with the cell held is 11.6, and the stiffness against stretching is 36 GPa. A shear thickness vibration's k² is up to 11.5%, with the normal along a. Its motion is along (x, y, z) = (0.00, 0.00, 1.00), with an e of 0.47 C/m² in size and a stiffness at zero field of 14.3 GPa. The static permittivity along that normal is 13.7.", "In a film that its substrate holds in the plane, the transverse coefficient e₃₁,f, which is the charge on its faces for a stretch in the plane, is up to 0.34 C/m² in size, with the film's normal along c. With that normal, e₃₁,f is +0.34 C/m² for a stretch along (x, y, z) = (1.00, 0.00, 0.00), against −0.01 for one across that. Of the +0.34, −0.08 comes from the electrons with the atoms held, and +0.42 from the atoms' shifts, to which the vibration at 195 cm⁻¹ (68% Se and 32% Te, by kinetic energy) gives +0.43. The harvesting figure e₃₁,f²/ε is up to 1.1 GPa, with the normal along (x, y, z) = (0.00, 0.46, 0.89), where e₃₁,f is 0.32 C/m² in size and the film's relative permittivity is 10.3.", "In size, the largest longitudinal d is 20.4 pC/N, along (x, y, z) = (0.71, 0.00, 0.71). The largest voltage coefficient g of a plate with electrodes on its faces, which is d over the free crystal's permittivity, both along its normal, is 170 mV m/N, along (x, y, z) = (0.64, 0.00, 0.77). The largest shear coefficient of any cut is 33.0 pC/N in size, with the field along a, and the shear in a plane that contains the field. The hydrostatic coefficient, which is the polarisation that an equal pressure on all sides gives, is 21.8 pC/N in size. For a field along the polar axis, in whichever sense gives the larger result, the least of the three principal strain coefficients is −2.9 pC/N."]}, "run_times": {"this_property": ["r²SCAN+rVV10 finite-difference Γ-point phonons with their ground state (10 atoms, 60 k-points): 72 s on 16 vCPUs (AMD EPYC).", "r²SCAN DFPT permittivity and Born charges with their ground state (10 atoms, 60 k-points, 240-point k-mesh for the density and further k-points of its own for the field's response): 60 s on 16 vCPUs (AMD EPYC).", "r²SCAN+rVV10 single point with Berry-phase polarisation (10 atoms, 5×5×5 k-mesh): 24 s on 4 vCPUs (AMD EPYC).", "r²SCAN+rVV10 single point with Berry-phase polarisation, 6 runs (10 atoms, 5×5×5 k-mesh): 10 to 15 s each on 16 vCPUs (AMD EPYC), summing to 76 s.", "Together these used 57 vCPU-minutes."]}}